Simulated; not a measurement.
{"formula": "Nb3Ge", "space_group": "Pm-3n", "property": "relaxed structure and ground state", "method": {"name": "vdW-DF-cx", "program": "VASP 6.6.1", "in_general": "The crystal is relaxed with density functional theory in VASP, a plane-wave PAW code, using vdW-DF-cx, a nonlocal van der Waals functional, with spin. DFT starts from a learned potential's guess (PET-MAD or PET-OMat) where that lies near the starting structure, and from the starting structure too where the guess goes far. A few collinear magnetic orders are tried wherever a moment survives, and the relaxation keeps the starting symmetry unless such an order lowers it. All this is at 0 K, for perfectly ordered crystals, without zero-point energy, spin–orbit coupling or a Hubbard U. VASP gives the energies, forces and stresses, and our own optimiser moves the atoms and the cell, with the stress corrected for the finite cutoff."}, "structure": {"cell": {"a": 5.111}, "sites": [["Nb", "6c", 0.25, 0, 0.5], ["Ge", "2a", 0, 0, 0]], "relaxed_in": "vdW-DF-cx", "starting_structure": "a calculated one from the Materials Project", "before_relaxation": {"space_group": "Pm-3n", "cell": {"a": 5.172}, "sites": [["Nb", "6c", 0.25, 0, 0.5], ["Ge", "2a", 0, 0, 0]]}}, "values": {"volume_Å3_per_atom": 16.69, "density_g_per_cm3": 8.74, "formation_energy_eV_per_atom": -0.321, "band_gap_eV": 0.0, "magnetic_order": "none"}, "notes_on_the_results": {"notes": ["Relaxed Nb₃Ge: space group Pm-3n, 8 atoms in the primitive cell, 16.69 Å³ per atom, 8.74 g/cm³", "Neighbours: Nb has 10 Nb (2 at 2.56 and 8 at 3.13 Å) and 4 Ge at 2.86 Å. Ge has 12 Nb at 2.86 Å [icosahedron].", "Formation energy: −0.321 eV per atom, from bcc Nb (space group Im-3m) and Ge (space group Fd-3m).", "Magnetism: no moments. No lower state came from starting with parallel or opposed spins.", "Band gap (vdW-DF-cx): none, so it is a metal. The density of states at the Fermi level, averaged over about 0.1 eV, is 1.70 per eV per atom."]}, "run_times": {"this_calculation": ["VASP, vdW-DF-cx single point, 6 runs (8 atoms): from 43 s (500 k-points) to 2.4 min (256 k-points, spin-polarised, light settings) on 16 vCPUs, summing to 8.4 min.", "VASP, vdW-DF-cx single point, 3 runs (16 atoms, 128 k-points, spin-polarised, light settings): 2.3 to 2.9 min each on 32 vCPUs (AMD EPYC), summing to 7.7 min.", "The learned potential PET-OMat, finite-difference Hessian to precondition DFT's relaxation (8 atoms): 8 s on 4 vCPUs (AMD EPYC).", "VASP, vdW-DF-cx relaxation (8 atoms, 128 k-points, 4 steps): 2.3 min on 16 vCPUs (AMD EPYC).", "VASP, vdW-DF-cx single point with band energies (8 atoms, 500 k-points, bands at 44 k-points): 72 s on 16 vCPUs (Intel Xeon).", "Together these used 7.3 vCPU-hours."]}}